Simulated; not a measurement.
{"formula": "LaIr2Sb2", "space_group": "P4/nmm", "property": "relaxed structure and formation energy", "method": {"name": "r²SCAN", "program": "our DFT code", "known_error": "On compounds other than oxides and halides in our tests, it missed measured formation enthalpies by 0.06 eV per atom and volumes by 1.6% on average. Its competing phases and elements may have used any of our builds. Put on one zero, their energies agreed within 0.13 meV per atom in nine of ten, but about one magnetic run in fifty ended in another state."}, "notes": ["A learned potential took the relaxation's first steps, and DFT finished it. No distortion of lower symmetry was looked for, except any that an order of spins or orbitals brings, so the crystal may be unstable against one.", "The values with spin–orbit coupling rest on a further run, with no atom moved and the spins started along c. All the others leave it out. In our tests on six compounds, our DFT code and VASP differed by 0.01 eV per atom on average in the coupling's effect on the formation energy.", "The hull is built from a list of measured and predicted phases of these elements, in the same method. Most of those were relaxed by a learned potential and then loosely by DFT, which in a few left the potential's cell as it was.", "In our tests the cohesive energies of 22 transition metals missed by 0.4 eV per atom on average, and a compound carries its elements' errors in proportion.", "The states at the Fermi level are averaged over about 0.1 eV.", "A label such as Ir1 counts that element's sites, in the structure's order.", "The formation energy is relative to double hcp La, fcc Ir and rhombohedral Sb.", "Our list of phases has no other structure of this formula, so none was compared.", "The magnetic orders were compared without spin–orbit coupling, which is strong on Ir, and can change which is lowest.", "r²SCAN can give a metal moments that are too large, or that the real one lacks, and can choose the wrong order."], "caution": "Some of these results are doubtful; see the notes after them.", "structure": {"origin_choice": 2, "cell": {"a": 4.577, "c": 10.459}, "sites": [["La", "2c", 0.25, 0.25, 0.2467], ["Ir", "2a", 0.75, 0.25, 0], ["Ir", "2c", 0.25, 0.25, 0.6207], ["Sb", "2b", 0.75, 0.25, 0.5], ["Sb", "2c", 0.25, 0.25, 0.8684]], "relaxed_in": "r²SCAN", "before_relaxation": {"source": "a calculated one, made by putting other elements into a structure from the Materials Project or the Crystallography Open Database and relaxing it with the learned potential PET-OMat", "space_group": "P4/nmm", "origin_choice": 2, "cell": {"a": 4.526, "c": 10.799}, "sites": [["La", "2c", 0.25, 0.25, 0.2466], ["Ir", "2a", 0.75, 0.25, 0], ["Ir", "2c", 0.25, 0.25, 0.6252], ["Sb", "2b", 0.75, 0.25, 0.5], ["Sb", "2c", 0.25, 0.25, 0.865]]}}, "values": {"formation_energy_eV_per_atom": -0.754, "energy_above_hull_meV_per_atom": 21, "cohesive_energy_eV_per_atom": 5.41, "band_gap_eV": 0.0, "states_at_fermi_level_per_eV_per_atom": 0.58, "unenhanced_sommerfeld_coefficient_mJ_per_K2_per_mol_of_atoms": 1.36, "density_g_per_cm3": 11.62, "volume_Å3_per_atom": 21.91, "magnetic_order": "ferromagnetic", "kind_of_order_is_decided_in_this_method": false, "net_moment_μB_per_formula_unit": 0.38, "formation_energy_with_spin_orbit_eV_per_atom": -0.732, "band_gap_with_spin_orbit_eV": 0.0, "states_at_fermi_level_with_spin_orbit_per_eV_per_atom": 0.59, "dimensions_of_bonding": 3, "is_polar": false, "nearest_neighbours_Å": {"Ir–Sb": 2.59, "La–Ir": 3.45}, "neighbours": {"La": "8 Ir (4 at 3.45 and 4 at 3.52 Å) and 8 Sb (4 at 3.45 and 4 at 3.50 Å) [1 more Sb at 3.96 Å]", "Ir1": "4 Sb at 2.67 Å, 4 Ir at 3.24 Å and 4 La at 3.45 Å", "Ir2": "5 Sb (1 at 2.59 and 4 at 2.61 Å) and 4 La at 3.52 Å", "Sb1": "4 Ir at 2.61 Å, 4 Sb at 3.24 Å and 4 La at 3.50 Å", "Sb2": "5 Ir (1 at 2.59 and 4 at 2.67 Å) and 4 La at 3.45 Å [1 more La at 3.96 Å]"}, "lowest_mixture_of_other_formulas": [{"formula": "La2Ir3Sb4", "space_group": "Pnma", "share_of_atoms": 0.9, "formation_energy_eV_per_atom": -0.86, "structure_is_from": "the Materials Project"}, {"formula": "Ir", "share_of_atoms": 0.1}], "energy_above_that_mixture_meV_per_atom": 21}, "notes_on_the_results": {"notes": ["The relaxed crystal is itself among the listed phases, one built by analogy with a form of LaIr₂As₂.", "The magnetic order is undecided, since the lowest states are too close to rank with confidence."]}, "run_times": {"relaxation_and_ground_state": ["The learned potential PET-MAD, first guess at the structure, which DFT may not use (10 atoms): 11 s on 4 vCPUs (AMD EPYC).", "Our DFT code, r²SCAN single point, 7 runs (10 atoms): from 9 s (196 k-points, light settings) to 36 s (384 k-points, spin-polarised) on 4 vCPUs, summing to 2.2 min.", "Our DFT code, r²SCAN single point, 6 runs (spin-polarised): from 14 s (20 atoms, 98 k-points, light settings) to 79 s (40 atoms, 64 k-points, light settings) on 16 vCPUs, summing to 3.1 min.", "Our DFT code, r²SCAN relaxation, 6 runs (spin-polarised): from 17 s (10 atoms, 192 k-points, 6 steps) to 5.0 min (40 atoms, 128 k-points, 5 steps) on 16 vCPUs (AMD EPYC), summing to 9.5 min.", "Our DFT code, r²SCAN single point (10 atoms, 196 k-points, spin-polarised, light settings): 2.2 min on 4 vCPUs (Intel Xeon).", "Our DFT code, r²SCAN single point, 3 runs (20 atoms, spin-polarised, light settings): from 36 s (98 k-points) to 65 s (128 k-points) on 16 vCPUs (AMD EPYC), summing to 2.6 min.", "Our DFT code, r²SCAN relaxation (40 atoms, 54 k-points, spin-polarised, 6 steps): 6.2 min on 16 vCPUs (AMD EPYC).", "Our DFT code, r²SCAN single point with band energies (10 atoms, 512 k-points, bands at 121 k-points, spin-polarised): 20 s on 16 vCPUs (AMD EPYC).", "Our DFT code, r²SCAN single point with density of states (10 atoms, 147 k-points, 1,176-point k-mesh for the density of states, spin-polarised): 13 s on 16 vCPUs (AMD EPYC).", "Our DFT code, r²SCAN+SOC single point with density of states (10 atoms, 147 k-points, 1,176-point k-mesh for the density of states): 49 s on 16 vCPUs (AMD EPYC).", "Together these used 6.4 vCPU-hours."]}}